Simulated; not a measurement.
{"series": "Responses to fields and strains: GaN with 2 X on cation sites and 2 Ti on cation sites, in a cell of 48 formula units, stress-free", "what_changes": "the element X", "about": "These values are gathered from the members' own records, and the series may have further members that aren't given here. A pair of members is compared in the methods that have both. The methods disagree on it if two put it in opposite orders, each by more than any stated margin, and it's otherwise too close to tell if one is within that margin. Signs are counted likewise. A percentage is null where the mean size is within the margin. Agreement between methods doesn't show that they're right.", "quantities": [{"quantity": "the wurtzite phase's static permittivity along c", "methods_and_checks": ["DFT, for one domain at 0 K, from structures that the learned potential PET-MAD proposed. Each functional has its own relaxations. Against measurements, the static permittivity of stress-free cells in r²SCAN+rVV10 had errors of +0 to +1% (2 values) in GaN."], "members": [{"member": "Mg", "r²SCAN+rVV10": 11.02, "r²SCAN": 11.11, "PBEsol": 11.72, "LDA": 11.25, "HSE06": 10.77}, {"member": "Ca", "r²SCAN+rVV10": 11.25, "r²SCAN": 11.34, "PBEsol": 11.95, "LDA": 11.48, "HSE06": 10.97}, {"member": "Zn", "r²SCAN+rVV10": 11.17, "r²SCAN": 11.26, "PBEsol": 11.88, "LDA": 11.39, "HSE06": 10.9}, {"member": "Be", "r²SCAN+rVV10": 11.16, "r²SCAN": 11.26, "PBEsol": 11.84, "LDA": 11.36, "HSE06": 10.93}, {"member": "Sr", "r²SCAN+rVV10": 11.5, "r²SCAN": 11.59, "PBEsol": 12.22, "LDA": 11.74, "HSE06": 11.19}], "agreement": {"margin": 0.05, "all methods": {"on_each_member's_sign": {"agree": 5, "disagree": 0}, "on_each_pair's_order": {"agree": 8, "disagree": 0, "too_close_to_tell": 2}}, "r²SCAN against r²SCAN+rVV10": {"on_each_member's_sign": {"agree": 5, "disagree": 0}, "on_each_pair's_order": {"agree": 9, "disagree": 0, "too_close_to_tell": 1}, "mean_difference": 0.092, "mean_absolute_difference_as_percent_of_the_mean_size": 0.8, "mean_absolute_difference_in_changes_between_members_as_percent_of_their_mean_size": 1.9}, "PBEsol against r²SCAN+rVV10": {"on_each_member's_sign": {"agree": 5, "disagree": 0}, "on_each_pair's_order": {"agree": 9, "disagree": 0, "too_close_to_tell": 1}, "mean_difference": 0.702, "mean_absolute_difference_as_percent_of_the_mean_size": 6.3, "mean_absolute_difference_in_changes_between_members_as_percent_of_their_mean_size": 8.6}, "LDA against r²SCAN+rVV10": {"on_each_member's_sign": {"agree": 5, "disagree": 0}, "on_each_pair's_order": {"agree": 9, "disagree": 0, "too_close_to_tell": 1}, "mean_difference": 0.224, "mean_absolute_difference_as_percent_of_the_mean_size": 2.0, "mean_absolute_difference_in_changes_between_members_as_percent_of_their_mean_size": 8.6}, "HSE06 against r²SCAN+rVV10": {"on_each_member's_sign": {"agree": 5, "disagree": 0}, "on_each_pair's_order": {"agree": 8, "disagree": 0, "too_close_to_tell": 2}, "mean_difference": -0.268, "mean_absolute_difference_as_percent_of_the_mean_size": 2.4, "mean_absolute_difference_in_changes_between_members_as_percent_of_their_mean_size": 18.1}}}, {"quantity": "the wurtzite phase's e33, in C/m²", "methods_and_checks": ["DFT, for one domain at 0 K, from structures that the learned potential PET-MAD proposed. Each functional has its own relaxations. This quantity wasn't checked against measurements in GaN."], "members": [{"member": "Mg", "r²SCAN+rVV10": 0.85, "r²SCAN": 0.79, "PBEsol": 0.82, "LDA": 0.89, "HSE06": 0.82}, {"member": "Ca", "r²SCAN+rVV10": 0.88, "r²SCAN": 0.82, "PBEsol": 0.84, "LDA": 0.91, "HSE06": 0.85}, {"member": "Zn", "r²SCAN+rVV10": 0.81, "r²SCAN": 0.75, "PBEsol": 0.78, "LDA": 0.84, "HSE06": 0.78}, {"member": "Be", "r²SCAN+rVV10": 0.77, "r²SCAN": 0.7, "PBEsol": 0.74, "LDA": 0.8, "HSE06": 0.74}, {"member": "Sr", "r²SCAN+rVV10": 0.84, "r²SCAN": 0.78, "PBEsol": 0.81, "LDA": 0.87, "HSE06": 0.81}], "agreement": {"margin": 0.015, "all methods": {"on_each_member's_sign": {"agree": 5, "disagree": 0}, "on_each_pair's_order": {"agree": 9, "disagree": 0, "too_close_to_tell": 1}}, "r²SCAN against r²SCAN+rVV10": {"on_each_member's_sign": {"agree": 5, "disagree": 0}, "on_each_pair's_order": {"agree": 9, "disagree": 0, "too_close_to_tell": 1}, "mean_difference": -0.062, "mean_absolute_difference_as_percent_of_the_mean_size": 7.5, "mean_absolute_difference_in_changes_between_members_as_percent_of_their_mean_size": 7.7}, "PBEsol against r²SCAN+rVV10": {"on_each_member's_sign": {"agree": 5, "disagree": 0}, "on_each_pair's_order": {"agree": 9, "disagree": 0, "too_close_to_tell": 1}, "mean_difference": -0.032, "mean_absolute_difference_as_percent_of_the_mean_size": 3.9, "mean_absolute_difference_in_changes_between_members_as_percent_of_their_mean_size": 7.7}, "LDA against r²SCAN+rVV10": {"on_each_member's_sign": {"agree": 5, "disagree": 0}, "on_each_pair's_order": {"agree": 9, "disagree": 0, "too_close_to_tell": 1}, "mean_difference": 0.032, "mean_absolute_difference_as_percent_of_the_mean_size": 3.9, "mean_absolute_difference_in_changes_between_members_as_percent_of_their_mean_size": 7.7}, "HSE06 against r²SCAN+rVV10": {"on_each_member's_sign": {"agree": 5, "disagree": 0}, "on_each_pair's_order": {"agree": 9, "disagree": 0, "too_close_to_tell": 1}, "mean_difference": -0.03, "mean_absolute_difference_as_percent_of_the_mean_size": 3.6, "mean_absolute_difference_in_changes_between_members_as_percent_of_their_mean_size": 0.0}}}, {"quantity": "the wurtzite phase's d33 with its plane clamped, in pm/V", "methods_and_checks": ["DFT, for one domain at 0 K, from structures that the learned potential PET-MAD proposed. Each functional has its own relaxations. This quantity wasn't checked against measurements in GaN."], "members": [{"member": "Mg", "r²SCAN+rVV10": 2.27, "r²SCAN": 2.12, "PBEsol": 2.32, "LDA": 2.34, "HSE06": 2.2}, {"member": "Ca", "r²SCAN+rVV10": 2.48, "r²SCAN": 2.33, "PBEsol": 2.52, "LDA": 2.55, "HSE06": 2.39}, {"member": "Zn", "r²SCAN+rVV10": 2.12, "r²SCAN": 1.97, "PBEsol": 2.14, "LDA": 2.17, "HSE06": 2.06}, {"member": "Be", "r²SCAN+rVV10": 1.98, "r²SCAN": 1.83, "PBEsol": 2.01, "LDA": 2.05, "HSE06": 1.92}, {"member": "Sr", "r²SCAN+rVV10": 2.4, "r²SCAN": 2.24, "PBEsol": 2.44, "LDA": 2.48, "HSE06": 2.31}], "agreement": {"margin": 0.05, "all methods": {"on_each_member's_sign": {"agree": 5, "disagree": 0}, "on_each_pair's_order": {"agree": 10, "disagree": 0}}, "r²SCAN against r²SCAN+rVV10": {"on_each_member's_sign": {"agree": 5, "disagree": 0}, "on_each_pair's_order": {"agree": 10, "disagree": 0}, "mean_difference": -0.152, "mean_absolute_difference_as_percent_of_the_mean_size": 6.8, "mean_absolute_difference_in_changes_between_members_as_percent_of_their_mean_size": 1.6}, "PBEsol against r²SCAN+rVV10": {"on_each_member's_sign": {"agree": 5, "disagree": 0}, "on_each_pair's_order": {"agree": 10, "disagree": 0}, "mean_difference": 0.036, "mean_absolute_difference_as_percent_of_the_mean_size": 1.6, "mean_absolute_difference_in_changes_between_members_as_percent_of_their_mean_size": 5.5}, "LDA against r²SCAN+rVV10": {"on_each_member's_sign": {"agree": 5, "disagree": 0}, "on_each_pair's_order": {"agree": 10, "disagree": 0}, "mean_difference": 0.068, "mean_absolute_difference_as_percent_of_the_mean_size": 3.0, "mean_absolute_difference_in_changes_between_members_as_percent_of_their_mean_size": 4.7}, "HSE06 against r²SCAN+rVV10": {"on_each_member's_sign": {"agree": 5, "disagree": 0}, "on_each_pair's_order": {"agree": 10, "disagree": 0}, "mean_difference": -0.074, "mean_absolute_difference_as_percent_of_the_mean_size": 3.3, "mean_absolute_difference_in_changes_between_members_as_percent_of_their_mean_size": 7.0}}}, {"quantity": "the wurtzite phase's thickness coupling kt², in %", "methods_and_checks": ["DFT, for one domain at 0 K, from structures that the learned potential PET-MAD proposed. Each functional has its own relaxations. This quantity wasn't checked against measurements in GaN."], "members": [{"member": "Mg", "r²SCAN+rVV10": 1.9, "r²SCAN": 1.7, "PBEsol": 1.8, "LDA": 2.0, "HSE06": 1.9}, {"member": "Ca", "r²SCAN+rVV10": 2.1, "r²SCAN": 1.9, "PBEsol": 2.0, "LDA": 2.2, "HSE06": 2.0}, {"member": "Zn", "r²SCAN+rVV10": 1.7, "r²SCAN": 1.5, "PBEsol": 1.6, "LDA": 1.8, "HSE06": 1.6}, {"member": "Be", "r²SCAN+rVV10": 1.5, "r²SCAN": 1.3, "PBEsol": 1.4, "LDA": 1.6, "HSE06": 1.5}, {"member": "Sr", "r²SCAN+rVV10": 1.9, "r²SCAN": 1.7, "PBEsol": 1.8, "LDA": 2.0, "HSE06": 1.9}], "agreement": {"margin": 0.15, "all methods": {"on_each_member's_sign": {"agree": 5, "disagree": 0}, "on_each_pair's_order": {"agree": 6, "disagree": 0, "too_close_to_tell": 4}}, "r²SCAN against r²SCAN+rVV10": {"on_each_member's_sign": {"agree": 5, "disagree": 0}, "on_each_pair's_order": {"agree": 9, "disagree": 0, "too_close_to_tell": 1}, "mean_difference": -0.2, "mean_absolute_difference_as_percent_of_the_mean_size": 11.0, "mean_absolute_difference_in_changes_between_members_as_percent_of_their_mean_size": 0.0}, "PBEsol against r²SCAN+rVV10": {"on_each_member's_sign": {"agree": 5, "disagree": 0}, "on_each_pair's_order": {"agree": 9, "disagree": 0, "too_close_to_tell": 1}, "mean_difference": -0.1, "mean_absolute_difference_as_percent_of_the_mean_size": 5.5, "mean_absolute_difference_in_changes_between_members_as_percent_of_their_mean_size": 0.0}, "LDA against r²SCAN+rVV10": {"on_each_member's_sign": {"agree": 5, "disagree": 0}, "on_each_pair's_order": {"agree": 9, "disagree": 0, "too_close_to_tell": 1}, "mean_difference": 0.1, "mean_absolute_difference_as_percent_of_the_mean_size": 5.5, "mean_absolute_difference_in_changes_between_members_as_percent_of_their_mean_size": 0.0}, "HSE06 against r²SCAN+rVV10": {"on_each_member's_sign": {"agree": 5, "disagree": 0}, "on_each_pair's_order": {"agree": 6, "disagree": 0, "too_close_to_tell": 4}, "mean_difference": -0.04, "mean_absolute_difference_as_percent_of_the_mean_size": 2.2, "mean_absolute_difference_in_changes_between_members_as_percent_of_their_mean_size": 21.4}}}, {"quantity": "the wurtzite phase's C33, in GPa", "methods_and_checks": ["DFT, for one domain at 0 K, from structures that the learned potential PET-MAD proposed. Each functional has its own relaxations. Against measurements, the stiffness of stress-free cells in r²SCAN+rVV10 had errors of −2 to +5% (5 values) in GaN."], "members": [{"member": "Mg", "r²SCAN+rVV10": 375.0, "r²SCAN": 371.0, "PBEsol": 354.0, "LDA": 378.0, "HSE06": 374.0}, {"member": "Ca", "r²SCAN+rVV10": 354.0, "r²SCAN": 350.0, "PBEsol": 335.0, "LDA": 357.0, "HSE06": 354.0}, {"member": "Zn", "r²SCAN+rVV10": 383.0, "r²SCAN": 379.0, "PBEsol": 362.0, "LDA": 388.0, "HSE06": 381.0}, {"member": "Be", "r²SCAN+rVV10": 389.0, "r²SCAN": 384.0, "PBEsol": 368.0, "LDA": 393.0, "HSE06": 387.0}, {"member": "Sr", "r²SCAN+rVV10": 350.0, "r²SCAN": 346.0, "PBEsol": 331.0, "LDA": 353.0, "HSE06": 350.0}], "agreement": {"margin": 1.5, "all methods": {"on_each_member's_sign": {"agree": 5, "disagree": 0}, "on_each_pair's_order": {"agree": 10, "disagree": 0}}, "r²SCAN against r²SCAN+rVV10": {"on_each_member's_sign": {"agree": 5, "disagree": 0}, "on_each_pair's_order": {"agree": 10, "disagree": 0}, "mean_difference": -4.2, "mean_absolute_difference_as_percent_of_the_mean_size": 1.1, "mean_absolute_difference_in_changes_between_members_as_percent_of_their_mean_size": 1.9}, "PBEsol against r²SCAN+rVV10": {"on_each_member's_sign": {"agree": 5, "disagree": 0}, "on_each_pair's_order": {"agree": 10, "disagree": 0}, "mean_difference": -20.2, "mean_absolute_difference_as_percent_of_the_mean_size": 5.5, "mean_absolute_difference_in_changes_between_members_as_percent_of_their_mean_size": 5.6}, "LDA against r²SCAN+rVV10": {"on_each_member's_sign": {"agree": 5, "disagree": 0}, "on_each_pair's_order": {"agree": 10, "disagree": 0}, "mean_difference": 3.6, "mean_absolute_difference_as_percent_of_the_mean_size": 1.0, "mean_absolute_difference_in_changes_between_members_as_percent_of_their_mean_size": 4.7}, "HSE06 against r²SCAN+rVV10": {"on_each_member's_sign": {"agree": 5, "disagree": 0}, "on_each_pair's_order": {"agree": 10, "disagree": 0}, "mean_difference": -1.0, "mean_absolute_difference_as_percent_of_the_mean_size": 0.3, "mean_absolute_difference_in_changes_between_members_as_percent_of_their_mean_size": 5.6}}}]}